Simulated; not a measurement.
{"title": "La dissolved in NiSi₂", "series": ["Guests in NiSi₂, on the Ni site", "Guests in NiSi₂, on the Si site", "La in silicides, on a metal's site", "La in silicides, on a non-metal's site"], "method": "Plane-wave PAW DFT in our DFT code, in a neutral periodic cell of the ideal crystal, of fixed size, at 0 K, with no zero-point energy or spin–orbit coupling. The learned potential PET-MAD-S 1.6 proposed starting structures, and gives none of the values. r²SCAN relaxed them with quicker settings: a 2×2×2 k-mesh, a smearing of 0.2 eV, coarser grids, larger cores for a host's late metals, and plane waves that fade out around 390 eV. r²SCAN's energies are single points at those structures, on a 5×5×5 mesh (interpolated from a coarser one) with that cutoff at 510 eV and a search for lower electronic and magnetic states, and are extrapolated from a smearing of 0.1 eV to none. PBEsol, RPBE and optB86b-vdW gave single points on the coarse mesh, with spin only where r²SCAN has moments and with those structures stretched to each one's own lattice, and take r²SCAN's correction for the mesh.", "definitions": "A solution energy is that of putting one guest atom in the crystal, and is positive where that costs energy. The guest comes from double hexagonal close-packed La. A removed host atom goes to a reservoir at either of two limits. Each is where the host meets that pure element (face-centred cubic Ni; diamond-cubic Si) or, if that comes first, where the other element's vacancies cost nothing. Each method has its own limits, which are named as in r²SCAN. These are outer bounds, which ignore antisites, the host's other compounds and any that the guest would form. A relaxation volume is by how much the defect would swell a free crystal, from the cell's pressure. The strain energy is roughly what that swelling would take off the solution energy, and hasn't been taken off. A route's highest saddle includes the making of any vacancy, and so is its activation energy in equilibrium, along its easiest direction. Routes and sites that aren't listed aren't compared, and may be lower.", "known_errors": "These solution energies haven't been checked against measurements. In compounds, activation energies were on average 51% off the measured ones, and 9 of 10 were too high. That misses our mark for the values. In tests, a final mesh 1.6 times as dense moved 9 solution energies by 0.03 eV on average (0.9% of their size, and 0.06 eV at most). Cells of twice the size moved 15 solution energies by 0.05 eV on average (1.4% of their size, and 0.19 eV at most). VASP in our DFT code's place moved 9 solution energies by 0.01 eV on average (0.3% of their size, and 0.03 eV at most).", "doubts": ["Some of these results are doubtful; see the notes after them."], "host": {"name": "NiSi₂", "structure": "fluorite", "space_group": "Fm-3m (225)", "r²SCAN lattice constants, Å": [5.386, 5.386, 5.386], "r²SCAN bulk modulus, GPa": 161, "supercell": "192 sites, at least 15.23 Å from their images", "formation energy, eV per atom": {"r²SCAN": -0.35, "PBEsol": -0.45, "RPBE": -0.31, "optB86b-vdW": -0.33}, "r²SCAN mean Bader charges, e": {"Ni": -0.97, "Si": 0.49}, "r²SCAN chemical potentials, in eV from the pure elements'": {"Ni-rich (where Si vacancies cost nothing)": {"Ni": -0.71, "Si": -0.17}, "Si-rich": {"Ni": -1.05, "Si": 0.0}}}, "sites": {"on the Ni site": {"solution energy, eV": {"against pure Ni": {"r²SCAN": 6.3, "PBEsol": 5.49, "RPBE": 5.02, "optB86b-vdW": 5.18}, "Ni-rich (where Si vacancies cost nothing)": {"r²SCAN": 5.59, "PBEsol": 5.49, "RPBE": 5.02, "optB86b-vdW": 5.18}, "Si-rich": {"r²SCAN": 5.25, "PBEsol": 4.13, "RPBE": 4.08, "optB86b-vdW": 4.2}}, "agreement": "r²SCAN, PBEsol, RPBE and optB86b-vdW put its value against pure Ni from 5.02 to 6.30 eV, a spread of 20% of r²SCAN's value.", "in r²SCAN": {"guest's nearest atoms' distances, Å": {"Si": [2.81, 2.81, 2.82, 2.82, 2.93, 2.93, 3.19, 3.19, 3.61, 3.61, 3.61, 3.61], "Ni": [2.96, 3.41, 3.41, 3.42, 3.42]}, "guest's Bader charge, e": 1.24, "guest's Bader volume, Å³": 19.7, "guest's moment, μB": 0.0, "relaxation volume, Å³": 27.1, "those distances in the perfect crystal, Å": {"Si": [2.33, 2.33, 2.33, 2.33, 2.33, 2.33, 2.33, 2.33]}, "guest's distance from the site, Å": 1.2, "largest move of a host atom, Å": 1.5, "strain energy of the fixed cell, eV": 0.15, "atoms around the guest (x y z from it, Å)": "Si -0.56 2.35 1.44; Si 2.35 -0.56 1.44; Si -0.56 2.35 -1.44; Si 2.35 -0.56 -1.44; Si -1.38 -1.38 2.18; Si -1.38 -1.38 -2.18; Ni -2.09 -2.09 0.00; Si 2.05 2.05 1.33; Si 2.05 2.05 -1.33; Ni -1.88 0.88 2.71; Ni 0.88 -1.88 2.71; Ni -1.88 0.88 -2.71; Ni 0.88 -1.88 -2.71"}}, "on the Si site": {"solution energy, eV": {"against pure Si": {"r²SCAN": 3.2, "PBEsol": 2.99, "RPBE": 2.53, "optB86b-vdW": 2.52}, "Ni-rich (where Si vacancies cost nothing)": {"r²SCAN": 3.03, "PBEsol": 2.31, "RPBE": 2.06, "optB86b-vdW": 2.03}, "Si-rich": {"r²SCAN": 3.2, "PBEsol": 2.99, "RPBE": 2.53, "optB86b-vdW": 2.52}}, "agreement": "r²SCAN, PBEsol, RPBE and optB86b-vdW put its value against pure Si from 2.52 to 3.20 eV, a spread of 21% of r²SCAN's value.", "in r²SCAN": {"guest's nearest atoms' distances, Å": {"Ni": [2.58, 2.58, 2.58, 2.58], "Si": [2.86, 2.86, 2.86, 2.86, 2.86, 2.86]}, "guest's Bader charge, e": 1.15, "guest's Bader volume, Å³": 18.2, "guest's moment, μB": 0.0, "relaxation volume, Å³": 26.0, "those distances in the perfect crystal, Å": {"Ni": [2.33, 2.33, 2.33, 2.33], "Si": [2.69, 2.69, 2.69, 2.69, 2.69, 2.69]}, "guest's distance from the site, Å": 0.0, "largest move of a host atom, Å": 0.25, "strain energy of the fixed cell, eV": 0.14, "atoms around the guest (x y z from it, Å)": "Ni 1.49 1.49 -1.49; Ni -1.49 1.49 1.49; Ni 1.49 -1.49 1.49; Ni -1.49 -1.49 -1.49; Si 2.86 0.00 0.00; Si 0.00 -2.86 0.00; Si 0.00 0.00 -2.86; Si 0.00 0.00 2.86; Si 0.00 2.86 0.00; Si -2.86 0.00 0.00"}}}, "compared": {"Ni-rich (where Si vacancies cost nothing)": {"lowest of these sites": {"r²SCAN": "Si site", "PBEsol": "Si site", "RPBE": "Si site", "optB86b-vdW": "Si site"}, "each route's highest saddle over the guest on its lowest site, or in a pair with a vacancy where that lies lower, eV": {"by Si vacancies": {"r²SCAN": 2.14, "PBEsol": 1.83, "RPBE": 1.75, "optB86b-vdW": 1.81}}, "such a pair's depth under the lowest site, with its vacancy paid for and with no clusters, eV": {"on Si sites": {"r²SCAN": 3.14, "PBEsol": 2.84, "RPBE": 2.57, "optB86b-vdW": 2.7}}}, "Si-rich": {"lowest of these sites": {"r²SCAN": "Si site", "PBEsol": "Si site", "RPBE": "Si site", "optB86b-vdW": "Si site"}, "each route's highest saddle over the guest on its lowest site, or in a pair with a vacancy where that lies lower, eV": {"by Si vacancies": {"r²SCAN": 2.14, "PBEsol": 1.83, "RPBE": 1.75, "optB86b-vdW": 1.81}}, "such a pair's depth under the lowest site, with its vacancy paid for and with no clusters, eV": {"on Si sites": {"r²SCAN": 2.97, "PBEsol": 2.17, "RPBE": 2.1, "optB86b-vdW": 2.21}}}}, "notes_on_the_results": {"doubts": ["The route by Si vacancies has doubts, which its own record lists."]}, "run_times": ["r²SCAN relaxation of the perfect supercell, in our DFT code (192 atoms): 103 s on 16 vCPUs (AMD EPYC).", "r²SCAN single points at the full cutoff, on the fine mesh with a search for lower electronic states, and on the coarse mesh, in our DFT code, 3 runs (192 atoms): 67 to 70 s each on one H100.", "single points in PBEsol, RPBE, optB86b-vdW, in our DFT code, 3 runs (192 atoms): 13 to 16 s each on one H100.", "relaxations of a reference crystal or molecule in each functional, in our DFT code, 8 runs (1 to 8 atoms): 6 to 32 s each on 8 vCPUs (AMD EPYC).", "a search for single sites' forms with the learned potential PET-MAD-S 1.6, which only proposes structures, 2 runs (192 atoms): 206 to 256 s each on 8 vCPUs (AMD EPYC, Intel Xeon).", "r²SCAN relaxations of one site, in our DFT code, 2 runs (192 atoms): 253 to 265 s each on 8 vCPUs (AMD EPYC 9755, Intel Xeon 6975P-C)."]}